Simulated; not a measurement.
{"series": "Exchange of hydroxide, oxide or water for L, with a charge of −1, and a proton, to give Mo(V) with 1 × L, at a net charge of 0", "what_changes": "the ligand L", "about": "These values are gathered from the members' own records, and the series may have further members that aren't given here. A pair of members is compared in the methods that have both. The methods disagree on it if two put it in opposite orders, each by more than any stated margin, and it's otherwise too close to tell if one is within that margin. Signs are counted likewise. A percentage is null where the mean size is within the margin. Agreement between methods doesn't show that they're right.", "quantities": [{"quantity": "log₁₀ K of exchange, with 12 outer waters", "methods_and_checks": ["Single points in def2-TZVPD and SMD water, with any CCSD(T) in a local approximation (DLPNO) and near its basis limit, on B3LYP-D4's structures and vibrations of the lowest forms that a learned potential proposed, at 25 °C. Any CCSD(T) has ωB97M-V's outer waters. All methods share their arrangements, which scatter by about 6 kJ/mol a solute, so small differences between members may be chance. We found too few measured constants of this sort to check it. As a rough guide, this is the check of our binding constants. Against 553 binding constants that were measured, or follow from measured constants, ωB97M-V's values with 12 outer waters were 2.5 powers of ten off on average (50% of their mean size), with a mean error of +1.8."], "members": [{"member": "chloride, as Cl⁻", "note": "[MoO(OH)₃(H₂O)] + Cl⁻ + H⁺ ⇌ [MoOCl(OH)₂(H₂O)₂].", "ωB97M-V": 1.8, "PBE0-D3(BJ)": -0.8, "r²SCAN-D4": -0.6}, {"member": "nitrate, as NO₃⁻", "note": "[MoO(OH)₃(H₂O)] + NO₃⁻ + H⁺ ⇌ [MoO(NO₃)(OH)₂(H₂O)₂].", "ωB97M-V": 0.5, "PBE0-D3(BJ)": -2.2, "r²SCAN-D4": -1.0}, {"member": "sulfate, as HSO₄⁻", "note": "[MoO(OH)₃(H₂O)] + HSO₄⁻ + H⁺ ⇌ [MoO(SO₄)(OH)(H₂O)₃].", "ωB97M-V": 5.5, "PBE0-D3(BJ)": 3.8, "r²SCAN-D4": 2.8}], "agreement": {"margin": 0.5, "all methods": {"on_each_member's_sign": {"agree": 1, "disagree": 1, "too_close_to_tell": 1}, "on_each_pair's_order": {"agree": 2, "disagree": 0, "too_close_to_tell": 1}}, "PBE0-D3(BJ) against ωB97M-V": {"on_each_member's_sign": {"agree": 1, "disagree": 1, "too_close_to_tell": 1}, "on_each_pair's_order": {"agree": 3, "disagree": 0}, "mean_difference": -2.33, "mean_absolute_difference_as_percent_of_the_mean_size": 89.7, "mean_absolute_difference_in_changes_between_members_as_percent_of_their_mean_size": 20.0}, "r²SCAN-D4 against ωB97M-V": {"on_each_member's_sign": {"agree": 1, "disagree": 1, "too_close_to_tell": 1}, "on_each_pair's_order": {"agree": 2, "disagree": 0, "too_close_to_tell": 1}, "mean_difference": -2.2, "mean_absolute_difference_as_percent_of_the_mean_size": 84.6, "mean_absolute_difference_in_changes_between_members_as_percent_of_their_mean_size": 24.0}}}, {"quantity": "log₁₀ K of exchange, with no outer waters", "methods_and_checks": ["Single points in def2-TZVPD and SMD water, with any CCSD(T) in a local approximation (DLPNO) and near its basis limit, on B3LYP-D4's structures and vibrations of the lowest forms that a learned potential proposed, at 25 °C. Each species' form was chosen by ωB97M-V, allowing for outer waters, and so needn't be its lowest without them, or in another method. We found too few measured constants of this sort to check it. As a rough guide, this is the check of our binding constants. Against 553 binding constants that were measured, or follow from measured constants, ωB97M-V's values with no outer waters were 9.3 powers of ten off on average (185% of their mean size), with a mean error of +9.3."], "members": [{"member": "chloride, as Cl⁻", "note": "[MoO(OH)₃(H₂O)] + Cl⁻ + H⁺ ⇌ [MoOCl(OH)₂(H₂O)₂].", "ωB97M-V": 6.8, "PBE0-D3(BJ)": 9.2, "r²SCAN-D4": 8.8, "LC-ωPBE-D3(BJ)": 9.5}, {"member": "nitrate, as NO₃⁻", "note": "[MoO(OH)₃(H₂O)] + NO₃⁻ + H⁺ ⇌ [MoO(NO₃)(OH)₂(H₂O)₂].", "ωB97M-V": -1.8, "PBE0-D3(BJ)": -0.7, "r²SCAN-D4": 0.1, "LC-ωPBE-D3(BJ)": -0.1}, {"member": "sulfate, as HSO₄⁻", "note": "[MoO(OH)₃(H₂O)] + HSO₄⁻ + H⁺ ⇌ [MoO(SO₄)(OH)(H₂O)₃].", "ωB97M-V": -0.6, "PBE0-D3(BJ)": 1.3, "r²SCAN-D4": 0.8, "LC-ωPBE-D3(BJ)": 2.0}], "agreement": {"margin": 0.5, "all methods": {"on_each_member's_sign": {"agree": 1, "disagree": 1, "too_close_to_tell": 1}, "on_each_pair's_order": {"agree": 3, "disagree": 0}}, "PBE0-D3(BJ) against ωB97M-V": {"on_each_member's_sign": {"agree": 2, "disagree": 1}, "on_each_pair's_order": {"agree": 3, "disagree": 0}, "mean_difference": 1.8, "mean_absolute_difference_as_percent_of_the_mean_size": 58.7, "mean_absolute_difference_in_changes_between_members_as_percent_of_their_mean_size": 15.1}, "r²SCAN-D4 against ωB97M-V": {"on_each_member's_sign": {"agree": 1, "disagree": 1, "too_close_to_tell": 1}, "on_each_pair's_order": {"agree": 3, "disagree": 0}, "mean_difference": 1.77, "mean_absolute_difference_as_percent_of_the_mean_size": 57.6, "mean_absolute_difference_in_changes_between_members_as_percent_of_their_mean_size": 7.0}, "LC-ωPBE-D3(BJ) against ωB97M-V": {"on_each_member's_sign": {"agree": 1, "disagree": 1, "too_close_to_tell": 1}, "on_each_pair's_order": {"agree": 3, "disagree": 0}, "mean_difference": 2.33, "mean_absolute_difference_as_percent_of_the_mean_size": 76.1, "mean_absolute_difference_in_changes_between_members_as_percent_of_their_mean_size": 11.6}}}, {"quantity": "the product's shortest bond from the centre to that ligand, in Å", "methods_and_checks": ["B3LYP-D4 in C-PCM water, with no outer waters. Each species' form was chosen by ωB97M-V, allowing for outer waters, and so needn't be its lowest without them, or in another method."], "members": [{"member": "chloride, as Cl⁻", "note": "In [MoOCl(OH)₂(H₂O)₂].", "B3LYP-D4": 2.431}, {"member": "nitrate, as NO₃⁻", "note": "In [MoO(NO₃)(OH)₂(H₂O)₂].", "B3LYP-D4": 2.145}, {"member": "sulfate, as HSO₄⁻", "note": "In [MoO(SO₄)(OH)(H₂O)₃].", "B3LYP-D4": 1.98}]}]}